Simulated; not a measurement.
{"property": "core-level binding energies and their shifts (XPS)", "surface": "α-quartz SiO₂(0001) with 9.7 geminal silanols per nm²", "species": "What this step leaves on the surface.", "step": "First ligand exchange, on α-quartz SiO₂(0001) with 9.7 geminal silanols per nm²: SiMe₃(NMe₂) binds at O–H and loses NMe₂ as HNMe₂", "equation": "O–H* + SiMe₃(NMe₂) → O–SiMe₃* + HNMe₂", "notation": "A star marks what is bound to the surface. Me is methyl and NMe₂ is dimethylamido.", "molecules": ["SiMe₃(NMe₂), (dimethylamino)trimethylsilane (DMATMS)", "HNMe₂, dimethylamine"], "structure_from": "r²SCAN+rVV10 in our DFT code relaxed it, after a search with a learned potential. In that functional the step's energy is -0.85 eV, where a negative one is downhill. That doesn't show that the step occurs, and the product may have lower forms.", "series": ["Core levels after a step on several surfaces: SiMe₃(NMe₂) binds at X–H and loses NMe₂ as HNMe₂, changing the surface"], "slab": "The slab was cut from the bulk crystal, with five planes of Si. Its lowest layers are held at the bulk's places, and their cut bonds are capped with OH. Its top was annealed with the learned potential PET-MAD-S 1.6, and r²SCAN+rVV10 then chose among several forms. Here its cell has 36 Si, 84 O, 36 H and 3 C in all, on 1.44 nm², which makes 0.70 of the added species per nm².", "definition": "A binding energy is the energy that takes one electron out of that atom's core shell, with the other electrons relaxed and the nuclei held, as in the main line of an X-ray photoelectron spectrum (XPS). It counts from the clean face's vacuum level, with the substrate's own lines held where they are on the clean face, as spectra are aligned in practice. A measured spectrum counts from the sample's Fermi level, and so lies several eV lower, so it's the distances between the lines here, the substrate's included, that compare with one. A shift is this line less the other, so that a positive one is a higher binding energy. Its initial-state part is the change in the depth of the shell's Kohn–Sham level without a hole, and its final-state part is the rest, which is negative where the hole is better screened. Satellites, multiplets and vibrations are left out.", "method": "Plane-wave PAW DFT in VASP 6.6.1, in r²SCAN, HSE06 and PBEsol, all on that one structure, with a cutoff of 450 eV, real-space projectors, Gaussian smearing of 0.05 eV, the Γ point, and the Coulomb kernel cut off across the vacuum. The PAW files are Si_GW, O, H and C. Each energy is the difference of two self-consistent total energies, with and without the hole (ΔSCF). The hole is spherical and has no spin, and the rest of the core is frozen. The runs have no spin. The electron leaves the slab. Our own classical correction turns the thin slab, with a hole in every cell, into a thick solid with one hole. It treats the hole as a charge in a layered dielectric (after Komsa and Pasquarello, Phys. Rev. Lett. 110, 095505, 2013), whose permittivity is the slab's own answer to a field in r²SCAN. With a hole the bands' fillings are held, with few or no empty bands, so VASP's warnings of too few bands and of their order are expected. The energy is minimised until a step gains under 3 meV, or for at most 16 steps (twice, if those still gain over 30), in PBEsol from the ground state's orbitals, and then in each other functional from the last one's. That aims at the state which grows out of the ground state, though where the hole pulls an empty level down, electrons can drift into it. Charges are Bader's, from critic2, and count the hole's own. They're only a rough guide to a shift, since a hole makes its atom's basin swell, and the border between two atoms of one element moves easily. So a species' gain of Bader electrons overstates what the hole draws from the slab, most of all where its atom is bonded to the surface. A bond here is a distance within about 0.4 Å of the sum of two covalent radii. For H that is 0.3 Å, so a line's fragment may be named without an H that bridges to the surface.", "scale": "The calculation gives only differences, so each functional is made to match one measured line of each element, which no shift depends on: Si 2p3/2 at 107.1 eV in SiH4 gas (our estimate from the 107.3 eV that Ozaki et al., 2016 give for Si 2p, which we take for the doublet's centre); C 1s at 290.84 eV in CH4 gas (as given by Wang and Chong, 2025); O 1s at 539.9 eV in H2O gas (as given by Ozaki et al., 2016).", "known_errors": "Our lab check was on OH, water and small molecules on oxides, half of them on TiO₂. r²SCAN missed 14 measured shifts between two lines of one element in one sample by 0.30 eV on average, or 11% of their mean size (HSE06 by 0.31 eV and PBEsol by 0.29 eV), and by 1.1 at most, and had the right sign in 14 of the 14 of 0.2 eV or more. It missed 4 distances between lines of unlike elements by 0.34 eV on average, or 0.16% (HSE06 by 0.26 eV and PBEsol by 0.53 eV), and by 0.5 at most. That met our own marks. It had no case like this one, with such a species on this sort of substrate, so these values' errors may be larger. On the molecules by which we chose the PAW files, r²SCAN's shifts differed on average from those of all-electron PySCF, whose whole core relaxes, by 0.18 eV for Si (7%; 6 molecules; 0.11 eV in the final-state part alone), 0.05 eV for C (1%; 10 molecules; 0.03 eV in the final-state part alone) and 0.03 eV for O (2%; 8 molecules; 0.05 eV in the final-state part alone). In tests on a few insulators and semiconductors, a line moved by 0.03 eV on average and 0.16 at most with the holes twice as far apart, at the same coverage (21 holes, in PBEsol); by 0.03 eV on average and 0.10 at most with a thicker slab (9 holes, in PBEsol); by 0.01 eV on average and 0.08 at most with a finer k-mesh (15 holes, in PBEsol); by 0.03 eV on average and 0.13 at most with a cutoff of 600 eV and exact projectors (9 holes, in r²SCAN). Between our thin slabs of one compound, the distance of the substrate's own lines from each other varies by up to about 0.4 eV (0.7 in SrTiO₃). No shift of a surface species from a free molecule was checked against measurements, and such a one also has the error of the face's vacuum level. The lines are for this coverage, and include the field of the species in the other cells. In three PBEsol tests outside metals, a quarter of the coverage moved a line by 0.14 to 0.37 eV, or 14 to 27% of the species' change to the vacuum level. A line also depends on its structure: bonds 0.02 Å shorter moved one molecule's Hf 4f by 0.22 eV.", "substrate": {"about": "Its own lines are of a hole on one atom near the clean slab's middle, which is only 5 Å under its outermost atoms, moved by their initial-state shifts to the mean of that element's atoms there.", "binding_energy_eV": {"Si 2p3/2": {"r²SCAN": 108.69, "HSE06": 108.74, "PBEsol": 108.44}, "O 1s": {"r²SCAN": 538.0, "HSE06": 537.98, "PBEsol": 537.98}}, "electronic_permittivity_in_the_slab's_middle_in_r²SCAN": 2.5, "change_of_the_vacuum_level_from_the_clean_face's_in_r²SCAN_eV": -0.35}, "lines": [{"line": "Si 2p3/2", "atom": "Si1", "which_is": "Si in C3H9Si, bonded to 3 C, and to O of the surface", "atoms_like_it_with_itself": 1, "bond_lengths_ang": {"C": [1.86, 1.86, 1.86], "surface O": [1.68]}, "height_over_the_clean_face's_outermost_heavy_atom_ang": 1.8, "binding_energy_eV": {"r²SCAN": 106.56, "HSE06": 106.58, "PBEsol": 106.5}, "shifts": [{"from": "the substrate's own line", "eV": {"r²SCAN": -2.13, "HSE06": -2.15, "PBEsol": -1.94}, "initial-state_part_in_r²SCAN_eV": -1.95, "final-state_part_in_r²SCAN_eV": -0.18}, {"from": "free SiMe3(NMe2)'s Si bonded to N and 3 C", "eV": {"r²SCAN": 0.7, "HSE06": 0.71, "PBEsol": 0.64}, "initial-state_part_in_r²SCAN_eV": 1.18, "final-state_part_in_r²SCAN_eV": -0.48}], "in_r²SCAN": {"bader_charge_without_and_with_the_hole_e": [2.9, 2.17], "species'_gain_of_bader_electrons_with_the_hole": 0.2, "correction_for_the_hole's_images_already_included_eV": 2.62}}, {"line": "C 1s", "atom": "C2", "which_is": "C in C3H9Si, bonded to 3 H and Si", "atoms_like_it_with_itself": 3, "bond_lengths_ang": {"H": [1.09, 1.09, 1.09], "Si": [1.86]}, "height_over_the_clean_face's_outermost_heavy_atom_ang": 2.2, "binding_energy_eV": {"r²SCAN": 289.63, "HSE06": 289.67, "PBEsol": 289.65}, "shifts": [{"from": "free SiMe3(NMe2)'s C bonded to 3 H and Si", "eV": {"r²SCAN": -0.04, "HSE06": -0.03, "PBEsol": -0.09}, "initial-state_part_in_r²SCAN_eV": 0.57, "final-state_part_in_r²SCAN_eV": -0.61}], "in_r²SCAN": {"bader_charge_without_and_with_the_hole_e": [-0.79, -1.41], "species'_gain_of_bader_electrons_with_the_hole": 0.07, "range_of_the_like_atoms'_initial-state_shifts_from_this_one_eV": [0.0, 0.06], "correction_for_the_hole's_images_already_included_eV": 2.64}}, {"line": "O 1s", "atom": "O3", "which_is": "surface O bonded to Si, and to Si of the species", "atoms_like_it_with_itself": 1, "bond_lengths_ang": {"Si": [1.62], "species Si": [1.68]}, "hydrogen_bonds": ["accepted from O, 1.80 Å from the H"], "height_over_the_clean_face's_outermost_heavy_atom_ang": 0.1, "binding_energy_eV": {"r²SCAN": 537.67, "HSE06": 537.62, "PBEsol": 537.68}, "shifts": [{"from": "the substrate's own line", "eV": {"r²SCAN": -0.34, "HSE06": -0.36, "PBEsol": -0.29}, "initial-state_part_in_r²SCAN_eV": -0.22, "final-state_part_in_r²SCAN_eV": -0.12}], "in_r²SCAN": {"bader_charge_without_and_with_the_hole_e": [-1.62, -0.92], "correction_for_the_hole's_images_already_included_eV": 2.46}}], "agreement_of_the_functionals": {"shifts_whose_sign_they_agree_on": 3, "shifts_whose_sign_they_disagree_on": 0, "other_shifts_within_0.1_eV_of_zero_in_one_or_more": 1, "their_mean_span": "0.10 eV, or 13% of the shifts' mean size"}, "clean_face's_top_atoms'_binding_energies_in_r²SCAN_eV": ["O bonded to H and Si, 0.3 Å deep: 538.32", "Si bonded to 4 O, 1.0 Å deep: 108.69", "O bonded to 2 Si, 1.5 Å deep: 538.17", "O bonded to 2 Si, 2.3 Å deep: 538.12", "Si bonded to 4 O, 2.8 Å deep: 108.73"], "structure": {"about": "In Å, with z along the outward normal. The atoms with lines are numbered, and the rest of the species and the slab's nearest atoms follow.", "cell_ang": [[12.878, 0.0, 0.0], [-6.439, 11.153, 0.0], [0.0, 0.0, 24.0]], "atoms": ["Si1 0.00 0.00 0.00", "C2 -1.21 1.34 0.43", "O3 0.34 0.19 -1.64", "C 1.61 0.23 0.90", "H 2.35 -0.51 0.59", "H 2.03 1.22 0.70", "H 1.48 0.14 1.98", "H -0.82 2.33 0.18", "H -1.41 1.34 1.51", "H -2.16 1.20 -0.08", "C -0.70 -1.70 0.28", "H -1.06 -1.80 1.31", "H 0.05 -2.48 0.12", "H -1.55 -1.88 -0.39", "Si 1.11 -0.70 -2.75", "H 0.50 1.96 -1.95", "H 1.43 -2.86 -1.94", "H -3.45 -1.26 -1.95", "O 2.35 0.18 -3.33", "O 0.10 -1.00 -3.99", "O 1.85 -1.98 -2.10", "O -3.01 -0.39 -2.08", "O -3.61 -3.05 -1.76", "O 0.88 2.84 -2.09", "O -4.49 1.87 -1.80", "H 0.09 -4.75 -1.80", "H 3.78 -1.61 -1.80", "O 1.05 -4.56 -1.79", "O -1.41 -2.95 -3.25", "Si -3.61 0.91 -2.80", "O -2.32 1.76 -3.28", "H -1.75 4.78 -1.78", "O -0.80 4.97 -1.76", "H 2.82 3.21 -1.82", "Si -2.65 -3.89 -2.78", "O 4.73 -1.40 -1.77", "H -4.13 3.56 -1.90", "Si 0.12 4.09 -2.79"]}, "run_times": ["the ground state of a slab in VASP, in PBEsol and then r²SCAN and then HSE06, with its answer to a field (159 atoms): 2,915 s on 16 vCPUs (AMD EPYC).", "a core hole of a slab in VASP, in PBEsol and then r²SCAN and then HSE06, 3 runs (159 atoms): 911 to 1,577 s each on 16 vCPUs (AMD EPYC)."]}